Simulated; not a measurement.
{"material": "amorphous SiO₂/largely crystalline HfO₂ with an oxide layer of 75% Ba and 25% Cs", "family": "dipole layers between amorphous silica and largely crystalline hafnia", "design": {"dopant": "Ba", "codopant": "Cs", "share": 25}, "added_cations_1e14_per_cm2": {"Ba": 5.44, "Cs": 1.81}, "method": "Learned potentials made this structure. NEP89 quenched the two films, and PET-MAD relaxed them, and then, with every mass set to 25 u, melted the middle of the stack at 5000 K, held it at 3200 K for 4.5 ps, cooled it to 1400 K in 9 ps and then to 100 K, and relaxed it. r²SCAN at 500 eV (PAW, Γ point, dipole correction) then relaxed it for up to 12 steps, towards 0.12 eV/Å. Atoms tagged 0 stayed where the potentials put them, and those tagged 2 moved as one body. The undoped stacks' and crystalline oxides' values were calculated beforehand in the DFT code, with the same PAW files. A threshold shift is the vacuum step of a blank, which is the same stack with a layer of HfO₂, less this stack's.", "check_against_measurements": "This method missed its check: for six elements, differences between mean shifts were 0.32 V off, where 0.25 was allowed and predicting no change gives 0.44. That supports a large change's direction, and not its size. The other quantities are unchecked. No measured shift was compared for Ba. No measured shift was compared for Cs.", "limits": "There is no silicon channel, gate metal or fixed charge, and the layer was put at the interface by hand. The potentials have no explicit long-range electrostatics. PET-MAD's energies favour large dipoles more than r²SCAN's do, so it probably exaggerates differences between layers. The slab's free faces can set its gap. The melt's height is fixed by an assumed volume for each oxide, which the added thickness mostly repeats.", "note": "This is one small glass. Its step scatters from glass to glass by 0.6 to 1.2 V, depending on the layer, so only the mean of many is a prediction. A state's shares are as the DFT code divides it among the atoms, and another division would give other shares.", "zero_of_the_shifts": "The blank only adds HfO₂ to HfO₂, which should shift nothing, yet its vacuum step lies 0.26 ± 0.05 V from that of the stack with no layer, for an unknown cause. So the zero of these shifts is unsure by about that much, and those from the blank were mostly more negative than the measured ones.", "threshold_shift_of_all_cells_V": {"mean": -1.542, "standard_error": 0.089, "cells": 127, "mean_from_the_stack_with_no_layer": -1.273}, "r2SCAN": {"vacuum_step_hafnia_less_silica_eV": 1.288, "slab_gap_eV": 3.336, "highest_filled_state_shares": {"O": 0.94, "Si": 0.0, "Hf": 0.05, "Ba": 0.01, "Cs": 0.0}, "lowest_empty_state_shares": {"O": 0.69, "Si": 0.29, "Hf": 0.0, "Ba": 0.01, "Cs": 0.01}, "threshold_shift_V": -1.742, "largest_force_left_eV_per_angstrom": 0.117, "dopants": {"Ba": {"effective_coordination_number": 4.98, "oxygen_bond_angstrom": 2.67, "share_of_its_oxygens_on_Si": 0.41, "share_of_its_oxygens_on_Hf": 0.59}, "Cs": {"effective_coordination_number": 8.37, "oxygen_bond_angstrom": 3.167, "share_of_its_oxygens_on_Si": 0.67, "share_of_its_oxygens_on_Hf": 0.33}}, "Si_O_Si_bridges": 44, "oxygens_on_one_Si": 7, "O_O_bonds": 0}, "structure_from_the_learned_potentials": {"cell_angstrom": [10.5, 10.5, 30.0], "elements": "O O Si Si Si O O O Si O O Si O O Si O Si O Si Si O O O O O Si O Si O O O O Si O Si Si O O Si O O O O Si O O O O O O Si O O Si O O O O O O Si O Si O Si Si O O O Si Si O O O O O O O Hf O O Hf O Hf O Hf Hf O Hf O Hf Hf O O Hf O O O Hf O O O O O O Hf O O Hf O O Hf O O Hf O Hf O Hf O Hf Hf Hf O Hf O Hf O O O Hf O O O O O O O O O Hf O O Hf O Ba O O Ba Cs O Cs O O Ba O Ba Ba Ba", "tags": "111000111001100110111010000111100000001000100111101011110011111010111000221111211121221112211211222122211221112111112111122122111212121122111112111111111111111", "positions_angstrom": [[7.148, 2.632, 15.256], [9.226, 0.505, 10.881], [1.028, 6.625, 10.982], [5.177, 0.056, 6.902], [10.236, 8.836, 7.288], [8.065, 0.122, 8.601], [10.392, 10.129, 12.939], [3.996, 9.292, 10.201], [7.857, 3.051, 13.887], [1.141, 4.42, 7.681], [4.697, 5.555, 5.721], [1.439, 0.002, 12.565], [7.732, 9.847, 12.89], [2.021, 5.082, 5.316], [1.091, 3.98, 6.115], [1.85, 7.882, 10.331], [6.082, 9.822, 12.63], [6.965, 6.523, 6.864], [8.976, 9.924, 9.7], [4.884, 5.009, 9.548], [0.892, 5.849, 9.555], [5.476, 10.496, 8.465], [8.223, 6.535, 9.312], [4.266, 1.364, 6.502], [8.49, 2.088, 6.872], [3.159, 6.142, 5.847], [2.283, 10.496, 5.531], [4.868, 0.156, 9.956], [1.641, 5.978, 12.259], [1.3, 2.573, 10.252], [5.341, 6.484, 10.171], [9.384, 10.019, 6.492], [2.674, 8.983, 6.045], [4.204, 9.258, 6.622], [2.622, 1.268, 6.515], [8.585, 3.684, 6.528], [8.774, 4.814, 7.709], [2.877, 6.382, 7.434], [2.211, 1.462, 9.686], [6.706, 0.15, 6.295], [2.934, 7.616, 5.163], [1.292, 8.655, 6.876], [1.706, 0.046, 10.767], [8.154, 0.487, 7.023], [1.854, 2.555, 5.936], [8.117, 8.782, 10.438], [3.285, 4.884, 9.408], [8.902, 4.269, 13.893], [5.39, 3.964, 10.673], [9.471, 7.399, 7.095], [5.258, 4.025, 12.332], [7.084, 4.106, 5.937], [7.514, 6.609, 11.784], [8.961, 0.338, 12.508], [5.897, 0.185, 11.21], [5.585, 8.258, 12.275], [10.009, 3.853, 5.682], [5.543, 4.683, 8.085], [2.415, 9.152, 12.555], [9.98, 7.106, 11.329], [8.519, 7.256, 10.702], [2.014, 1.187, 13.353], [2.605, 9.108, 10.921], [2.164, 1.002, 8.075], [5.886, 6.783, 11.684], [2.068, 5.464, 8.497], [8.763, 1.786, 13.159], [3.822, 1.397, 10.02], [6.67, 3.346, 12.766], [8.352, 6.4, 7.727], [6.032, 5.204, 6.611], [10.206, 9.215, 8.868], [9.494, 3.313, 23.192], [1.988, 10.174, 22.574], [10.038, 1.73, 21.12], [10.094, 3.694, 19.205], [7.414, 9.066, 17.853], [2.355, 5.036, 17.465], [3.431, 8.574, 23.022], [2.157, 7.087, 18.954], [2.118, 1.689, 21.098], [6.135, 7.411, 17.557], [10.073, 8.657, 24.837], [5.781, 3.509, 21.568], [2.019, 1.579, 24.499], [3.2, 1.537, 22.836], [3.625, 1.673, 19.437], [5.038, 5.595, 21.966], [9.154, 1.9, 19.106], [4.248, 3.356, 22.988], [8.806, 1.394, 22.988], [0.738, 10.449, 20.806], [7.537, 6.8, 19.055], [6.93, 4.73, 23.733], [6.002, 10.346, 21.822], [2.482, 5.067, 20.765], [9.885, 7.007, 22.951], [7.332, 7.72, 24.764], [6.056, 6.594, 23.812], [10.298, 5.128, 16.614], [9.999, 10.149, 22.697], [1.624, 3.529, 22.699], [2.1, 8.625, 24.652], [7.315, 2.138, 18.706], [5.04, 9.866, 20.046], [0.746, 6.9, 24.412], [1.842, 6.789, 22.714], [2.04, 2.904, 18.927], [6.484, 6.679, 20.769], [1.548, 7.519, 15.609], [2.012, 5.004, 24.722], [0.858, 3.473, 17.228], [4.637, 3.627, 19.78], [5.237, 5.487, 17.564], [8.764, 8.61, 19.221], [2.92, 8.199, 21.125], [8.839, 5.217, 22.953], [7.251, 4.776, 20.925], [0.974, 3.525, 20.685], [4.759, 1.548, 21.235], [1.181, 6.839, 20.814], [3.143, 5.15, 23.013], [0.631, 3.362, 24.393], [4.841, 7.007, 19.562], [8.502, 8.517, 23.359], [10.015, 1.397, 24.68], [3.634, 8.764, 19.251], [10.399, 5.262, 21.269], [9.872, 2.05, 17.262], [7.499, 10.31, 23.356], [3.762, 5.265, 18.89], [10.035, 5.188, 24.733], [9.743, 10.456, 19.255], [5.516, 8.365, 22.575], [7.602, 6.852, 22.434], [10.036, 7.729, 17.926], [4.061, 6.74, 24.074], [4.427, 10.498, 23.26], [1.689, 2.843, 15.624], [7.579, 8.923, 20.954], [1.016, 6.634, 17.214], [7.115, 1.932, 21.992], [4.207, 1.33, 17.644], [0.807, 10.247, 24.286], [4.439, 8.503, 17.32], [3.898, 7.571, 14.678], [5.277, 5.681, 12.693], [5.277, 10.248, 13.916], [9.018, 6.687, 14.568], [8.89, 3.46, 10.324], [3.96, 3.467, 13.005], [0.884, 10.318, 16.457], [0.075, 8.479, 20.599], [6.835, 6.978, 15.803], [7.64, 4.354, 17.374], [2.262, 10.314, 19.356], [1.204, 3.627, 13.156], [3.969, 1.934, 15.0], [6.478, 0.576, 16.839]]}, "structure_after_r2SCAN": {"cell_angstrom": [10.5, 10.5, 30.0], "elements": "O O Si Si Si O O O Si O O Si O O Si O Si O Si Si O O O O O Si O Si O O O O Si O Si Si O O Si O O O O Si O O O O O O Si O O Si O O O O O O Si O Si O Si Si O O O Si Si O O O O O O O Hf O O Hf O Hf O Hf Hf O Hf O Hf Hf O O Hf O O O Hf O O O O O O Hf O O Hf O O Hf O O Hf O Hf O Hf O Hf Hf Hf O Hf O Hf O O O Hf O O O O O O O O O Hf O O Hf O Ba O O Ba Cs O Cs O O Ba O Ba Ba Ba", "tags": "111000111001100110111010000111100000001000100111101011110011111010111000221111211121221112211211222122211221112111112111122122111212121122111112111111111111111", "positions_angstrom": [[7.459, 2.76, 15.206], [9.348, 0.521, 10.836], [1.043, 6.646, 10.933], [5.177, 0.056, 6.902], [10.236, 8.836, 7.288], [8.065, 0.122, 8.601], [10.54, 10.2, 12.924], [4.103, 9.291, 10.22], [8.077, 3.162, 13.8], [1.141, 4.42, 7.681], [4.697, 5.555, 5.721], [1.6, -0.014, 12.54], [7.896, 9.903, 12.829], [2.021, 5.082, 5.316], [1.091, 3.98, 6.115], [2.044, 7.777, 10.285], [6.257, 9.844, 12.564], [6.965, 6.523, 6.864], [8.992, 9.945, 9.695], [4.909, 5.036, 9.55], [0.861, 5.878, 9.503], [5.476, 10.496, 8.465], [8.267, 6.57, 9.296], [4.266, 1.364, 6.502], [8.49, 2.088, 6.872], [3.159, 6.142, 5.847], [2.283, 10.496, 5.531], [4.929, 0.174, 9.972], [1.487, 5.921, 12.23], [1.365, 2.549, 10.266], [5.397, 6.51, 10.131], [9.384, 10.019, 6.492], [2.674, 8.983, 6.045], [4.204, 9.258, 6.622], [2.622, 1.268, 6.515], [8.585, 3.684, 6.528], [8.774, 4.814, 7.709], [2.877, 6.382, 7.434], [2.257, 1.422, 9.7], [6.706, 0.15, 6.295], [2.934, 7.616, 5.163], [1.292, 8.655, 6.876], [1.79, -0.01, 10.702], [8.154, 0.487, 7.023], [1.854, 2.555, 5.936], [8.083, 8.826, 10.404], [3.297, 4.924, 9.421], [9.149, 4.339, 13.689], [5.47, 3.992, 10.639], [9.471, 7.399, 7.095], [5.4, 4.07, 12.299], [7.084, 4.106, 5.937], [7.627, 6.589, 11.73], [9.12, 0.397, 12.467], [6.005, 0.244, 11.18], [5.764, 8.296, 12.178], [10.009, 3.853, 5.682], [5.543, 4.683, 8.085], [2.472, 9.08, 12.507], [10.065, 7.328, 11.22], [8.573, 7.325, 10.667], [2.317, 1.147, 13.23], [2.697, 9.058, 10.892], [2.164, 1.002, 8.075], [6.009, 6.802, 11.626], [2.068, 5.464, 8.497], [8.919, 1.852, 13.076], [3.869, 1.397, 10.007], [6.822, 3.415, 12.729], [8.352, 6.4, 7.727], [6.032, 5.204, 6.611], [10.206, 9.215, 8.868], [10.236, 3.232, 22.961], [2.73, 10.093, 22.342], [10.755, 1.64, 20.911], [10.7, 3.59, 19.029], [8.114, 9.058, 17.65], [2.954, 4.931, 17.242], [4.173, 8.493, 22.791], [2.848, 7.019, 18.699], [2.833, 1.618, 20.883], [6.816, 7.429, 17.351], [10.814, 8.577, 24.606], [6.477, 3.402, 21.292], [2.761, 1.498, 24.267], [3.942, 1.457, 22.604], [4.28, 1.645, 19.226], [5.752, 5.516, 21.74], [9.775, 1.779, 18.945], [4.99, 3.275, 22.757], [9.547, 1.314, 22.756], [1.451, 10.356, 20.599], [8.2, 6.779, 18.828], [7.671, 4.649, 23.502], [6.752, 10.275, 21.596], [3.163, 4.996, 20.497], [10.627, 6.927, 22.72], [8.073, 7.64, 24.532], [6.798, 6.513, 23.58], [10.882, 5.061, 16.391], [10.741, 10.068, 22.466], [2.365, 3.449, 22.468], [2.842, 8.545, 24.421], [7.915, 1.999, 18.641], [5.771, 9.757, 19.835], [1.487, 6.819, 24.181], [2.584, 6.709, 22.482], [2.638, 2.805, 18.711], [7.133, 6.602, 20.548], [2.124, 7.454, 15.414], [2.753, 4.924, 24.49], [1.384, 3.407, 17.092], [5.269, 3.572, 19.505], [5.856, 5.501, 17.287], [9.448, 8.561, 19.024], [3.625, 8.115, 20.896], [9.58, 5.137, 22.722], [7.849, 4.692, 20.512], [1.647, 3.434, 20.485], [5.48, 1.478, 20.977], [1.898, 6.761, 20.598], [3.884, 5.07, 22.782], [1.373, 3.281, 24.162], [5.506, 6.938, 19.324], [9.243, 8.436, 23.127], [10.756, 1.316, 24.449], [4.331, 8.718, 19.057], [11.099, 5.176, 21.043], [10.372, 1.987, 17.069], [8.24, 10.23, 23.125], [4.399, 5.229, 18.63], [10.777, 5.107, 24.502], [10.466, 10.378, 19.029], [6.257, 8.285, 22.344], [8.337, 6.759, 22.156], [10.676, 7.65, 17.704], [4.802, 6.66, 23.842], [5.168, 10.417, 23.029], [2.168, 2.706, 15.507], [8.318, 8.923, 20.752], [1.642, 6.55, 17.009], [7.843, 1.875, 21.766], [4.819, 1.25, 17.434], [1.548, 10.166, 24.055], [5.131, 8.525, 17.124], [4.544, 7.592, 14.724], [5.395, 5.722, 12.645], [5.479, 10.213, 13.879], [9.646, 6.696, 14.449], [9.112, 3.581, 10.408], [4.103, 3.509, 12.955], [1.552, 10.264, 16.367], [0.782, 8.393, 20.369], [7.394, 7.116, 15.542], [8.214, 4.304, 17.461], [2.962, 10.245, 19.148], [1.43, 3.564, 13.21], [4.453, 1.965, 14.92], [7.095, 0.551, 16.668]]}, "run_times": ["melt and quench of 2 cells with the learned potential PET-MAD, 64 runs (159 atoms): 1,975 to 6,452 s each on 4 vCPUs (AMD EPYC, Intel Xeon).", "r²SCAN relaxation, 127 runs (159 atoms): 155 to 1,009 s each on 16 vCPUs (AMD EPYC, Intel Xeon).", "HSE06 single point, 4 runs (159 atoms): 439 to 896 s each on 16 vCPUs (AMD EPYC, Intel Xeon).", "r²SCAN relaxation (159 atoms): 468 s on 16 vCPUs (AMD EPYC)."]}